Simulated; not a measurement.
{"formula": "Ba3Bi2ZnO9", "space_group": "P-3m1", "property": "electric field gradients and quadrupole couplings", "method": {"name": "r²SCAN", "program": "dft", "known_error": "In our tests on 74 crystals, 83 quadrupole couplings of various elements lay typically 10% from the measured ones, and within 25% four times in five, though small ones can be far off."}, "notes": ["The gradients are for atoms at rest. Vzz is the tensor's principal value of largest size. A coupling is the size of eQVzz/h, for the isotope's tabulated quadrupole moment Q (Stone, IAEA, INDC(NDS)-0833, 2021, and for Bi arXiv:2503.19488). A site's number counts its element's sites in the structure's order. The gradients are calculated with harder PAW data than usual, which can change the gradients at elements other than Bi by about a tenth.", "Spin–orbit coupling is left out, which can move the gradients at and beside Bi. In our tests it moved some heavy elements' by next to nothing, and Bi's in Bi₂Se₃ by over half."], "caution": "Some of these results are doubtful; see the notes after them.", "values": {"sites": {"Ba1": {"Vzz_1e21_V_per_m2": -4.25, "asymmetry": 0.0, "isotope": "137Ba", "quadrupole_coupling_size_MHz": 24.3, "highest_NQR_line_MHz": 12.1}, "Ba2": {"Vzz_1e21_V_per_m2": 2.77, "asymmetry": 0.0, "isotope": "137Ba", "quadrupole_coupling_size_MHz": 15.8, "highest_NQR_line_MHz": 7.9}, "Bi": {"Vzz_1e21_V_per_m2": 8.16, "asymmetry": 0.0, "Vzz_axis": "along c", "isotope": "209Bi", "quadrupole_coupling_size_MHz": 83.3, "highest_NQR_line_MHz": 13.9}, "Zn": {"Vzz_1e21_V_per_m2": -0.4, "asymmetry": 0.0, "isotope": "67Zn", "quadrupole_coupling_size_MHz": 1.17, "highest_NQR_line_MHz": 0.35}, "O1": {"Vzz_1e21_V_per_m2": 14.1, "asymmetry": 0.0, "isotope": "17O", "quadrupole_coupling_size_MHz": 8.72, "highest_NQR_line_MHz": 2.62}, "O2": {"Vzz_1e21_V_per_m2": 12.8, "asymmetry": 0.01, "isotope": "17O", "quadrupole_coupling_size_MHz": 7.95, "highest_NQR_line_MHz": 2.38}}}, "structure": {"cell": {"a": 5.933, "c": 7.294}, "sites": [["Ba", "1a", 0, 0, 0], ["Ba", "2d", "1/3", "2/3", 0.3424], ["Bi", "2d", "1/3", "2/3", 0.8221], ["Zn", "1b", 0, 0, 0.5], ["O", "3e", 0.5, 0, 0], ["O", "6i", 0.1652, 0.8348, 0.6676]], "relaxed_in": "r²SCAN", "starting_structure": "a calculated one, made by putting other elements into a structure from the Materials Project or the Crystallography Open Database and relaxing it with the learned potential PET-OMat"}, "ground_state": {"method": "r²SCAN", "program": "dft", "energy_above_hull_meV_per_atom": 0, "magnetic_order": "none"}, "notes_on_the_results": {"notes": ["By Löwdin's projections, Bi's p orbital along the axis of Vzz holds 0.57 electrons, and the two across it 0.57 each on average. These counts move charge from anions to cations, so they compare only between sites with like neighbours, and to about 0.03 electron. In our tests an imbalance of under 0.2 electron followed the gradient poorly.", "At Ba1, Ba2, Zn, O1 and O2, a coarser mesh of k-points may change the gradient by up to a quarter, or by 0.04 × 10²¹ V/m² where it is small.", "The remaining notes are on the crystal's structure and ground state.", "The ground state's bands, in r²SCAN, touch or overlap only slightly, and that functional can close a real gap.", "Spin–orbit coupling takes the ground state's density of states at the Fermi level from 0.09 to 0.07 per eV per atom."]}, "run_times": {"this_property": ["r²SCAN single point with electric field gradients, 2 runs (15 atoms, 800 eV cutoff): 23 s (525 k-points) and 33 s (972 k-points) on 16 vCPUs (AMD EPYC).", "r²SCAN single point (15 atoms, 525 k-points): 8 s on 16 vCPUs (AMD EPYC).", "Together these used 17 vCPU-minutes."]}}